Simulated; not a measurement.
{"material": "amorphous Zn₄₆In₃₅Sn₁₉ oxide", "nominal_atomic_percent": {"In": 14.8, "O": 57.72, "Sn": 8.03, "Zn": 19.45}, "how_its_cells_were_made": "The learned potential PET-MAD-S 1.6 cooled 6 melts of about 99 atoms (starting temperature 2700 to 3800 K) at 60 to 83 K/ps, with its pressure corrected to DFT's, to 45% of their starting temperature, and then to 300 K in a few ps. VASP, in r²SCAN+rVV10 without spin, then relaxed each glass's atoms and volume at 0 K. Springs kept the hot anions from pairing. So fast a quench leaves more disorder than a real glass has, and the composition may really crystallise or unmix.", "cell": "Number 1 of 6. One cell's values scatter about the glass's.", "atoms_in_the_cell": {"In": 14, "O": 56, "Sn": 8, "Zn": 19}, "structure": {"method": "A learned potential's quench, last relaxed in r²SCAN+rVV10 by our DFT code.", "cubic_cell_side_angstrom": 10.646, "positions_angstrom": {"In": [[1.05, 9.74, 8.64], [1.93, 1.44, 6.53], [2.69, 0.17, 3.83], [10.39, 8.66, 3.1], [7.35, 5.46, 9.7], [0.73, 2.85, 3.72], [7.37, 8.8, 5.52], [9.29, 5.93, 4.44], [9.54, 3.33, 0.81], [2.08, 8.85, 0.8], [5.41, 1.19, 5.32], [2.46, 6.48, 3.76], [6.99, 3.27, 7.44], [5.89, 5.42, 1.8]], "O": [[7.75, 2.97, 1.82], [4.94, 7.64, 8.08], [4.33, 8.97, 1.16], [7.22, 1.37, 4.33], [2.45, 1.81, 2.48], [6.07, 9.53, 9.58], [3.56, 5.19, 5.14], [5.13, 3.5, 2.82], [2.35, 4.72, 8.35], [10.63, 5.57, 6.28], [5.96, 4.22, 0.08], [4.47, 6.62, 2.83], [6.25, 3.6, 5.47], [4.74, 10.61, 3.38], [0.83, 0.87, 4.73], [0.2, 6.58, 9.39], [10.41, 2.51, 9.65], [0.7, 7.42, 4.46], [7.53, 0.1, 1.29], [8.65, 4.73, 7.99], [1.55, 10.65, 10.46], [9.32, 3.8, 4.31], [7.65, 2.23, 9.29], [2.03, 4.49, 3.05], [1.17, 3.31, 5.83], [5.46, 1.69, 7.53], [5.36, 9.87, 6.16], [2.45, 7.06, 6.86], [2.42, 9.81, 6.78], [7.9, 7.22, 8.6], [8.8, 2.17, 6.7], [3.31, 8.51, 4.42], [10.29, 8.53, 0.87], [8.82, 5.26, 0.47], [5.0, 1.4, 0.18], [7.08, 5.35, 3.58], [0.14, 0.61, 7.42], [8.32, 6.97, 5.99], [6.33, 6.94, 0.33], [9.38, 10.25, 9.5], [9.1, 9.76, 4.37], [1.4, 9.81, 2.52], [7.88, 10.14, 7.13], [3.64, 6.18, 10.39], [5.59, 7.3, 5.59], [0.74, 4.5, 0.48], [5.86, 4.93, 8.13], [9.57, 6.74, 2.6], [2.5, 1.89, 8.48], [10.35, 1.97, 2.12], [1.65, 6.91, 1.61], [6.85, 8.74, 3.46], [10.44, 8.44, 7.49], [3.48, 1.83, 5.11], [3.23, 3.48, 0.04], [2.7, 8.47, 9.48]], "Sn": [[4.92, 8.58, 3.15], [3.96, 8.37, 6.45], [1.57, 3.36, 9.55], [4.78, 7.86, 10.05], [9.62, 6.57, 7.7], [9.22, 1.31, 8.49], [10.42, 6.44, 0.74], [7.33, 3.31, 3.74]], "Zn": [[6.05, 10.52, 7.92], [8.96, 9.81, 0.65], [4.41, 4.66, 9.44], [9.73, 0.43, 5.67], [7.64, 10.57, 3.16], [6.68, 2.38, 0.35], [1.06, 0.94, 1.34], [5.49, 5.47, 4.89], [5.75, 10.36, 0.69], [8.01, 9.08, 8.8], [4.26, 1.72, 9.11], [3.58, 3.55, 4.06], [1.08, 8.28, 6.1], [2.05, 5.04, 6.42], [6.41, 6.6, 7.25], [2.55, 5.11, 1.17], [2.17, 6.65, 8.86], [4.03, 2.41, 1.56], [9.93, 3.72, 6.38]]}}, "density": {"method": "The volume that VASP's r²SCAN+rVV10 gave after the learned potential's quench.", "known_error": "It was 4% from the measured density (root mean square) in 45 oxide glasses and dense films.", "g_per_cm3": 6.46}, "thermal_conductivity": {"method": "Calculated by the harmonic theory of Allen and Feldman, in r²SCAN+rVV10 without spin, by our plane-wave PAW DFT code. That relaxed the cell's atoms again at its volume, to 0.003 eV/Å, and found its force constants by perturbation theory, at 500 eV and Γ. They were interpolated to 4×4×4 wavevectors, with the long-ranged forces of the Born charges. A mode's diffusivity sums its couplings to the others by the heat flux, and we gave that sum's delta function a Gaussian's standard deviation of 1 meV, which is four spacings of the lower half of the modes. The modes have Bose–Einstein statistics, and the structure is frozen at every temperature. Anharmonicity, the long free paths of sound waves, any electrons' heat and a film's interfaces are left out.", "known_error": "It usually reads low, and it failed its check on films. For about 55 bulk oxide glasses at room temperature, it gave a median 0.8 of the measured value, and 0.65 to 1.1 for eight in ten. About a quarter of those were measured as diffusivities, which we multiplied by our own heat capacities. For 19 oxide and nitride films the median was 0.8 too, but that range was 0.5 to 1.6, and it predicted the changes between one laboratory's films no better than assuming none. In–Zn and In–Ga–Zn oxides read 0.45 to 0.75, and no oxide of Hf or Zr could be checked. Other temperatures are nearly unchecked, and the cold values can be much lower still, as Si₃N₄'s was at 100 K.", "at_300_k_w_per_m_k": 0.793, "along_x_y_and_z_at_300_k_w_per_m_k": [0.742, 0.793, 0.846], "by_temperature_w_per_m_k": {"100 K": 0.452, "150 K": 0.591, "200 K": 0.685, "250 K": 0.75, "300 K": 0.793, "400 K": 0.846, "500 K": 0.874, "600 K": 0.89}}, "dielectric_response": {"method": "Perturbation theory in r²SCAN+rVV10 by our DFT code, on a shifted 2×2×2 mesh, with the ions' part from the harmonic modes at Γ. One soft mode can dominate that part in a cell.", "known_error": "These weren't themselves checked against measurements. In 356 oxide cells both constants were a median 2% above those of a method in VASP, whose static constant erred by about 25% against measured oxides. That one was 1.6 to 1.8 times too high for five of nine films with much La or Zr, and only 0.4 to 0.6 of the four highest measured constants, those of Nb₂O₅, SrTa₂O₆, LaLuO₃ and a bismuth borate.", "electronic_dielectric_constant": 4.52, "static_dielectric_constant": 16.9, "mean_born_charges_e": {"In": 3.28, "O": -2.12, "Sn": 3.99, "Zn": 2.14}}, "run_times": ["r²SCAN+rVV10 relaxation, perturbation theory with a field and Allen–Feldman sums in our DFT code (97 atoms): 589 s on 16 vCPUs (AMD EPYC)."]}